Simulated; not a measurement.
{"formula": "Cu2MgSiTe4", "space_group": "I-42m", "property": "point defect", "of": {"defect": "Fe on Mg's site"}, "method": {"name": "r²SCAN+rVV10 supercell at one k-point, searched from several starting structures in PBEsol, corrected for its size, and set against HSE06's band edges", "program": "VASP 6.6.1, with our DFT code for the band edges and the permittivity, and pydefect 0.10.1 for the correction", "known_error": "Twenty-nine levels of Ti to Cu, nearly all in tetrahedral semiconductors, were 0.2 eV from measured ones on average, but both in gaps of over 3.5 eV were 0.8 too high; formation energies were 0.5 eV off for Schottky and Frenkel pairs, nearly all in halides, and a like calculation of neutral oxygen vacancies was 0.8 eV off."}, "notes": ["Charges from +2 to −4 were calculated, in a supercell of 48 atoms whose images lie 11.3 Å apart. There, at one mean-value k-point, away from Γ, VASP relaxed 36 defect structures with PBEsol, and then, with r²SCAN+rVV10, the best at each charge that the defect held. A relaxation stops, often at its first step in the second functional, once it is predicted to gain under 4 meV more in the first or 8 meV in the second, and that gain is counted. One that runs out of steps may have up to 50 meV left. The size correction (after Kumagai and Oba) uses a static permittivity of 10.5 to 11.1 by axis.", "The remaining notes are on the crystal's structure and ground state.", "r²SCAN+rVV10 puts Cu's and Ag's filled d levels too high, so such a compound's gap is typically 0.6 to 1.1 eV too narrow, and can close.", "With spin–orbit coupling a gap in r²SCAN+rVV10 is usually too narrow, so it needn't be nearer the real one than the gap without."], "caution": "Some of these results are doubtful; see the notes after them.", "values": {"host_band_gap_eV": 1.56, "stable_charges": [1, 0, -1], "further_charges_may_be_stable": true, "transition_levels": [{"charges": "+1/0", "above_valence_band_eV": 0.07, "below_conduction_band_eV": 1.5}, {"charges": "0/-1", "above_valence_band_eV": 1.27, "below_conduction_band_eV": 0.29}], "formation_energy_with_fermi_level_at_valence_band_top_eV": {"+1": 0.84, "0": 0.9, "-1": 2.17, "-2": 4.17}, "formation_energy_with_fermi_level_in_mid_gap_eV": 0.9, "growth_for_these_energies": {"favours_the_defect": "most", "chemical_potentials_from_elements_at_0_K_eV": {"Fe": -0.87, "Mg": -1.91}, "in_equilibrium_with": ["the phases into which the crystal would decompose, in its place", "solid Cu₄Si from our own calculations", "solid MgTe from the Materials Project", "solid Si₂Te₃ from our own calculations", "solid Cu₃SiTe₄ from Alexandria", "solid FeSi₂ from the Materials Project"]}, "unpaired_electrons": {"+1": null, "0": 4, "-1": 3}, "capture_of_a_carrier": {"charge_before": -1, "captures": "hole", "zero_phonon_line_eV": 1.27, "relaxation_energy_eV": 0.05, "mean_phonon_energy_meV": null, "huang_rhys_factor": null, "classical_barrier_to_nonradiative_capture_eV": null, "emission_peak_if_radiative_eV": 1.21, "emission_width_at_300_K_eV": 0.12}}, "structure": {"cell": {"a": 6.11, "c": 11.741}, "sites": [["Cu", "4d", 0, 0.5, 0.25], ["Mg", "2a", 0, 0, 0], ["Si", "2b", 0, 0, 0.5], ["Te", "8i", 0.232, 0.232, 0.3667]], "relaxed_in": "r²SCAN+rVV10", "starting_structure": "a calculated one, made by putting other elements into a structure from the Materials Project or the Crystallography Open Database and relaxing it with the learned potential PET-OMat"}, "ground_state": {"method": "r²SCAN+rVV10", "program": "our DFT code", "energy_above_hull_meV_per_atom": 25, "magnetic_order": "none"}, "notes_on_the_results": {"notes": ["Aligned by the mean electrostatic potential, HSE06's valence-band top lies 0.45 eV below r²SCAN+rVV10's, and its conduction-band bottom 0.09 eV above r²SCAN+rVV10's, whose gap is 1.02 eV with the supercell's settings. These values leave out spin–orbit coupling, which narrows the ground state's gap by 0.15 eV. Unless it is said below, a deep level stays put while those edges move, so its depth changes by that edge's shift.", "At a charge of 0, with four unpaired electrons and 90% of the atoms' spin on one Fe, it has 4 Te at 2.65 Å, where Mg had 4 Te at 2.80 Å. At a charge of −1, with three unpaired electrons and 97% of the atoms' spin on one Fe, it has 4 Te at 2.63 Å, where Mg had 4 Te at 2.80 Å. At a charge of +1, with five unpaired electrons and 78% of the atoms' spin on one Fe, it has 4 Te at 2.65 Å, where Mg had 4 Te at 2.80 Å.", "These energies put the crystal 25 meV per atom above its competing phases of other formulas, which is within the functional's error, so it is taken as level with them, which narrows the chemical potentials' range or fixes them.", "At a charge of −1 the defect can capture a hole from the valence-band top, which frees 1.27 eV. The atoms then move, by 1.2 amu^½ Å in mass-weighted distance, and give 0.05 eV to phonons, so the emission peaks at 1.21 eV. Of that relaxation, 0.03 eV is the correction for the cell's size, mostly for the ions' polarisation beyond it. The motion and its forces are only those within the cell. They relax too little within the cell for the phonons' energy to be told from noise, but by a classical estimate the band is 0.12 eV wide at half its height at 300 K. As it came, that energy is 24 meV, for a Huang–Rhys factor of 2.3, which is only for information. The two states' parabolas cross 6.8 eV up, which is the classical barrier to capture without light. Any error in HSE06's gap passes into these energies. This isn't the light of a transition within Fe's own d or f shells, which wasn't calculated. With so little relaxation the barrier can't be told from noise either. In our tests in GaN, this method's emission peaks were 0.15 to 0.9 eV too low.", "Where Fe has a partly filled d or f shell, its levels are less sure, since r²SCAN misplaces such a shell. At a charge of +2 a state with four unpaired electrons lay lowest in PBEsol, but had some of its charge in a band. So the one that was kept, with no unpaired electrons, may be an excited state, and that charge more stable than it seems. At a charge of +1 a state with three unpaired electrons lay lowest in PBEsol, but had some of its charge in a band. So the one that was kept, with five unpaired electrons, may be an excited state, and that charge more stable than it seems.", "With the Fermi level at the valence-band top, the formation energy is 2.06 eV at a charge of +2. By these runs that charge is never stable, and in a larger cell the defect may not keep it.", "At a charge of −2, where it isn't stable, the last carriers may be the band's own, which only so small a cell holds near the defect. The level (+1/0) lies inside r²SCAN's own valence band, and would leave the gap if it moved with that edge to HSE06's. The level (+1/0) lies so near the valence-band top that the charge +1 may not be stable. An electron that might trap itself beside it wasn't sought. Only the nearest neighbours are listed, so longer bonds may be left out."]}, "run_times": {"this_property": ["Our DFT code, r²SCAN single point, 2 runs (8 atoms): 13 s (75 k-points) and 15 s (200 k-points) on 4 vCPUs (Intel Xeon).", "Our DFT code, r²SCAN single point with band energies, 3 runs (8 atoms): from 6 s (75 k-points, bands at 14 k-points) to 10 s (75 k-points, bands at 49 k-points) on 4 vCPUs, summing to 24 s.", "Our DFT code, HSE06 single point with band energies (8 atoms, 75 k-points, bands at 4 k-points): 74 s on 16 vCPUs (AMD EPYC).", "Our DFT code, r²SCAN DFPT Γ-point phonons, permittivity and Born charges with their ground state (8 atoms, 5×5×5 k-mesh, further k-points of its own for the field's response): 60 s on 16 vCPUs (AMD EPYC).", "pydefect, finite-size charge corrections, 41 runs: 2 to 3 s each on 4 vCPUs (AMD EPYC), summing to 83 s.", "Its runs, timed or not, include those on the perfect crystal, and any on an element, but not those behind its hull of competing phases."]}}